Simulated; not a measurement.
{"formula": "Ra3CaAm2O9", "space_group": "P-3m1", "property": "effective masses", "method": {"name": "r²SCAN without spin–orbit coupling or phonons, as the bare bands' conductivity masses, averaged over each edge's carriers at 300 K", "program": "The DFT code and BoltzTraP2 26.3.1"}, "notes": ["A carrier's mass is the harmonic mean over directions.", "The distance to the next band is the least at one k-point, among the states within 0.1 eV of the edge.", "The moments are held in their order, which a real crystal may have lost at 300 K. Another order, even of nearly the same energy, can halve or double a heavy mass.", "Values are capped at 50 mₑ. A heavier mass is only rough, and the interpolation's noise can make it far too light.", "In reality an actinide's 5f bands are much changed by spin–orbit coupling and by correlation, which are left out, so the figures for any edge that is made of them are only a rough guide.", "The remaining notes are on the crystal's structure and ground state.", "Nearly all the compounds of Am and Ra from which the hull is built are copies of like elements' compounds, so a missing competing phase is likelier than usual.", "A partly filled 5f shell has several states in r²SCAN, and a calculation can end in one that is up to 0.1 eV per atom above the lowest, with another gap and another ranking of the magnetic orders. In our tests against measurement, r²SCAN bound trivalent americium too weakly, by about 0.8 eV for each Am atom, and tetravalent by 0.4. So it can make americium divalent where it really isn't.", "r²SCAN puts the filled 5f levels of americium too high and the empty ones too low, so the real gap may be much wider than r²SCAN's, as it was by 1.5 to 2 eV in our tests of three dioxides.", "With spin–orbit coupling a gap in r²SCAN is usually too narrow, so it needn't be nearer the real one than the gap without.", "r²SCAN can choose the wrong magnetic order, or give one to a crystal that really has none."], "caution": "Some of these results are doubtful; see the notes after them.", "structure": {"cell": {"a": 6.181, "c": 7.592}, "sites": [["Ra", "1a", 0, 0, 0], ["Ra", "2d", "1/3", "2/3", 0.3447], ["Ca", "1b", 0, 0, 0.5], ["Am", "2d", "1/3", "2/3", 0.8347], ["O", "3e", 0.5, 0, 0], ["O", "6i", 0.1751, 0.8249, 0.6767]], "relaxed_in": "r²SCAN", "starting_structure": "a guess, made by putting other elements into another crystal's structure, with its cell estimated from like compounds, by learned potentials and a fit to DFT's volumes"}, "values": {"electron_mass_mₑ": 25, "electron_masses_by_direction_mₑ": {"in the ab plane": 18, "along c": "over 50"}, "electron_density_of_states_mass_mₑ": 12, "effective_density_of_conduction_states_at_300_K_per_cm3": 1.1e+21, "conduction_bottom_at": "Γ", "distance_to_the_next_conduction_band_of_its_spin_eV": 0.05, "hole_mass_mₑ": 4.8, "hole_masses_by_direction_mₑ": {"in the ab plane": 3.3, "along c": 31}, "hole_density_of_states_mass_mₑ": 4.6, "effective_density_of_valence_states_at_300_K_per_cm3": 2.5e+20, "valence_top_at": "Γ", "distance_to_the_next_valence_band_of_its_spin_eV": 0.09}, "ground_state": {"method": "r²SCAN", "program": "dft", "energy_above_hull_meV_per_atom": 0, "magnetic_order": "antiferromagnetic"}, "notes_on_the_results": {"notes": ["Electrons, whose edge lies at Γ: 18.1 mₑ in the ab plane and 100 along c, with a harmonic mean of 24.9. Their density-of-states mass, with all bands and valleys, is 12.4 mₑ. At the edge's own wavevector, the next band of its spin lies 0.12 eV higher. Among the states within 0.1 eV of the edge, that vertical distance falls to about 0.05 eV.", "The gap of these bands, 1.49 eV, is well under HSE06's, 2.99, so their edges may be other states than the real ones, or have other shapes.", "The remaining notes are on the crystal's structure and ground state.", "The ground state's moments on americium are the spins alone, without the orbital moments that spin–orbit coupling brings. The real moments on americium, and their order, may be quite different, or they may vanish."], "on_the_method": {"known_error": "We have no test on magnets or on bands as narrow as its electrons' and holes', whose masses depend strongly on the functional, and whose real carriers often hop as small polarons."}}, "run_times": {"this_property": ["r²SCAN single point with band energies, 4 runs (15 atoms, 144 k-points, spin-polarised): from 58 s (bands at 38 k-points) to 3.0 min (bands at 320 k-points) on 16 vCPUs, summing to 7.5 min.", "BoltzTraP2, band interpolation and Boltzmann transport (15 atoms, 14 bands, 202 irreducible k-points): 5 s on 4 vCPUs (AMD EPYC).", "Together these used 2.0 vCPU-hours."]}}